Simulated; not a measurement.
{"formula": "Lu4Al2O9", "space_group": "P2_1/c", "property": "refractive index and optical absorption", "method": {"name": "r²SCAN by independent particles, moved to HSE06's gap, without excitons, local fields, phonons or spin–orbit coupling", "program": "dft", "known_error": "In our tests on 54 crystals with direct gaps over 1.2 eV, it missed the refractive index measured below the gap by 3% on average, while Abbe numbers were about a quarter too high, and absorption near the edge was often only half the measured."}, "notes": ["r²SCAN puts lutetium's filled 4f level too high, so it may form the valence top here or mix into it, where a real crystal's doesn't.", "The remaining notes are on the crystal's structure and ground state.", "The gap in r²SCAN is typically 20 to 30% too narrow, by our tests."], "caution": "Some of these results are doubtful; see the notes after them.", "structure": {"cell": {"a": 7.167, "b": 10.219, "c": 11.019, "beta": 107.87}, "sites": [["Lu", "4e", 0.0859, 0.1161, 0.412], ["Lu", "4e", 0.234, 0.6176, 0.7164], ["Lu", "4e", 0.2748, 0.0994, 0.8022], ["Lu", "4e", 0.4074, 0.633, 0.0563], ["Al", "4e", 0.0874, 0.6736, 0.3885], ["Al", "4e", 0.4514, 0.1686, 0.1231], ["O", "4e", 0.0278, 0.5144, 0.3355], ["O", "4e", 0.037, 0.237, 0.7465], ["O", "4e", 0.1149, 0.7383, 0.5402], ["O", "4e", 0.1895, 0.0057, 0.607], ["O", "4e", 0.3167, 0.2353, 0.9776], ["O", "4e", 0.3197, 0.7228, 0.3845], ["O", "4e", 0.3339, -0.0002, 0.3899], ["O", "4e", 0.4313, 0.0009, 0.1388], ["O", "4e", 0.4754, 0.2488, 0.7674]], "relaxed_in": "r²SCAN", "starting_structure": "a calculated one from the Materials Project"}, "values": {"refractive_index_at_long_wavelengths": 1.85, "electronic_permittivity": 3.41, "refractive_index_at_589_nm": 1.87, "refractive_index_at_589_nm_by_polarisation": {"at 3° from c": 1.86, "along b": 1.87, "nearly perpendicular to the bc plane": 1.88}, "birefringence_at_long_wavelengths": 0.019, "birefringence_at_589_nm": 0.019, "abbe_number": 54, "onset_of_direct_absorption_at_1_per_μm_eV": 5.89, "onset_above_band_gap_eV": 0.07, "onset_of_direct_absorption_at_10_per_μm_eV": 7.11, "direct_absorption_at_589_nm_per_μm": 0, "efficiency_of_an_ideal_solar_cell_0.5_μm_thick_by_direct_absorption_percent": 0.0}, "ground_state": {"method": "r²SCAN", "program": "dft", "energy_above_hull_meV_per_atom": 42, "magnetic_order": "none"}, "notes_on_the_results": {"notes": ["Every transition is moved up by 1.20 eV, which makes the least direct gap 5.85 eV, as in HSE06. The band gap in HSE06 is 5.83 eV, and without phonons nothing is absorbed between the two.", "The transition across r²SCAN's least direct gap, at Γ, is allowed: its Kane energy 2|p|²/m is 3.43 eV, as a mean over polarisations. That is summed over the 2 transitions within about 0.03 eV of the lowest. Another strong transition lies only 0.06 eV higher, and isn't counted.", "The polarisations' onsets lie close together: their spread, from where one reaches 1 per μm to where all do, is 0.06 eV.", "Up to 13 eV, the mean ε₂, smoothed by 0.1 eV, has peaks of 4.4 at 9.5 eV and 4.3 at 10.9 eV.", "Spin–orbit coupling, which is left out, narrows the band gap by 0.21 eV, and may move the onsets by as much.", "The onsets share the error of HSE06's gap. In our tests on crystals other than halides to which it gave 4 to 6 eV, HSE06 missed 14 measured band gaps by 0.4 eV on average, nearly always too narrow, and 28 edges of absorption by as much, either way."]}, "run_times": {"this_property": ["HSE06 single point with band energies (60 atoms, 6 k-points, bands at 7 k-points): 2.0 min on 32 vCPUs (Intel Xeon).", "r²SCAN single point with independent-particle optics (60 atoms, 24 k-points, 569 bands, k·p interpolation between the k-points): 2.4 min on 16 vCPUs (AMD EPYC).", "r²SCAN single point with independent-particle optics (60 atoms, 24 k-points, 1 k-point for the optics, 188 empty bands): 64 s on 16 vCPUs (AMD EPYC).", "Together these used 2.0 vCPU-hours."]}}